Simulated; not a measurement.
{"formula": "Ti4WAu3", "space_group": "P4/mmm", "property": "magnetic ground state among collinear orders", "method": {"name": "r²SCAN", "program": "dft", "known_error": "On metals with no moment on V to Ni or in an f shell in our tests, it told rightly whether a magnet has a net moment or is an antiferromagnet in 4 of 7, gave moments to 7 of 18 that have no magnetic order, and made weak magnets' moments several times too large. Its competing phases and elements may have used any of our builds. Put on one zero, their energies agreed within 0.13 meV per atom in nine of ten, but about one magnetic run in fifty ended in another state."}, "notes": ["The moments are spins alone, and a site's is that within a sphere whose radius is about 0.4 of its atom's shortest bond.", "A label such as Ti2 counts that element's sites, in the structure's order.", "The values with spin–orbit coupling rest on a further run, with no atom moved and the spins started along c. All the others leave it out.", "The polarisation is averaged over about 0.1 eV.", "r²SCAN can give a metal moments that are too large, or that the real one lacks, and can choose the wrong order."], "caution": "Some of these results are doubtful; see the notes after them.", "values": {"magnetic_order": "ferromagnetic", "kind_of_order_is_decided_in_this_method": false, "net_moment_μB_per_formula_unit": 2.81, "magnetisation_T": 0.24, "site_moments_μB": {"Ti2": 1.01, "Au1": 0.07, "Au2": 0.05}, "spin_polarisation_at_fermi_level_percent": 23, "with_spin_orbit": {"sizes_of_spin_moments_μB": {"Ti": {"from": 0.03, "to": 1.01}}, "net_spin_moment_μB_per_formula_unit": 2.81}, "without_it_on_the_same_k_points": {"sizes_of_spin_moments_μB": {"Ti": {"from": 0.02, "to": 1.04}}, "net_spin_moment_μB_per_formula_unit": 2.87}, "list_of_orders": [{"order": "parallel spins", "energy_meV_per_magnetic_atom": 0}, {"order": "spins opposed in none of the Ti2–Ti2 pairs at 3.15 Å, none at 3.54 Å and all at 10.06 Å", "energy_meV_per_magnetic_atom": 2.7}, {"order": "spins opposed in none of the Ti2–Ti2 pairs at 3.15 Å, all at 3.54 Å and none at 10.06 Å", "energy_meV_per_magnetic_atom": 5.2}, {"order": "spins opposed in none of the Ti2–Ti2 pairs at 3.15 Å, all at 3.54 Å and all at 10.06 Å", "energy_meV_per_magnetic_atom": 6.7}, {"order": "spins opposed in all of the Ti2–Ti2 pairs at 3.15 Å, none at 3.54 Å and all at 10.06 Å (0.8 μB on Ti)", "energy_meV_per_magnetic_atom": 129}]}, "structure": {"cell": {"a": 3.149, "c": 13.601}, "sites": [["Ti", "2g", 0, 0, 0.1115], ["Ti", "2g", 0, 0, 0.3697], ["W", "1c", 0.5, 0.5, 0], ["Au", "1d", 0.5, 0.5, 0.5], ["Au", "2h", 0.5, 0.5, 0.2369]], "relaxed_in": "r²SCAN", "starting_structure": "a calculated one from the Alexandria database"}, "ground_state": {"method": "r²SCAN", "program": "dft", "energy_above_hull_meV_per_atom": 67}, "notes_on_the_results": {"notes": ["By their coarse meshes of k-points, the list's energies can be several meV off.", "The magnetic order is undecided, since the lowest states are too close to rank with confidence. One of them has opposed spins and no net moment, and the values are for another.", "This is the lowest state found from 14 collinear starts. The list's distances and energies, per magnetic atom, are from rougher runs with fewer k-points, on the structure relaxed from parallel spins. With the two compared states relaxed and with the full k-points, the best other state lies 1.2 meV per magnetic atom higher. The list leaves out further states, from +29 up. The atoms that count as magnetic here are half of the Ti."]}}